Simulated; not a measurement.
{"material": "amorphous Hf₅₂Ta₄₈ oxide", "nominal_atomic_percent": {"Hf": 16.05, "O": 69.14, "Ta": 14.81}, "how_its_cells_were_made": "The learned potential PET-MAD-S 1.6 cooled 6 melts of about 99 atoms (starting temperature 4400 to 4500 K) at 96 to 99 K/ps, with its pressure corrected to DFT's, to 45% of their starting temperature, and then to 300 K in a few ps. VASP, in r²SCAN+rVV10 without spin, then relaxed each glass's atoms and volume at 0 K. Springs kept the hot anions from pairing. So fast a quench leaves more disorder than a real glass has, and the composition may really crystallise or unmix.", "cell": "Number 3 of 6. One cell's values scatter about the glass's.", "atoms_in_the_cell": {"Hf": 16, "O": 67, "Ta": 14}, "structure": {"method": "A learned potential's quench, last relaxed in r²SCAN+rVV10 by our DFT code.", "cubic_cell_side_angstrom": 10.865, "positions_angstrom": {"Hf": [[0.83, 1.37, 6.5], [2.77, 10.74, 1.41], [5.32, 4.48, 7.66], [8.88, 5.36, 4.54], [0.75, 7.24, 4.07], [10.71, 3.64, 0.77], [4.46, 9.28, 9.44], [0.88, 9.12, 7.62], [5.22, 1.26, 8.13], [8.92, 1.8, 3.93], [0.92, 3.33, 3.9], [3.72, 9.31, 6.12], [7.64, 10.76, 10.09], [0.11, 10.84, 10.22], [6.07, 3.01, 4.74], [8.84, 6.26, 1.35]], "O": [[1.78, 3.9, 10.53], [7.12, 7.25, 7.74], [3.36, 2.11, 8.42], [6.13, 3.64, 0.88], [4.32, 1.21, 1.69], [4.02, 5.51, 1.09], [2.11, 0.95, 10.66], [5.56, 2.76, 6.68], [5.29, 0.33, 9.89], [3.4, 4.94, 7.6], [3.06, 10.23, 3.39], [10.51, 5.15, 8.73], [7.23, 0.72, 8.13], [8.78, 4.28, 0.39], [6.78, 6.39, 0.64], [9.73, 1.97, 6.97], [1.84, 5.56, 5.03], [10.59, 10.4, 6.48], [7.81, 1.06, 5.48], [4.94, 7.3, 9.45], [7.57, 7.01, 4.96], [10.09, 2.96, 2.58], [8.19, 9.35, 6.38], [0.51, 8.87, 9.63], [2.18, 2.55, 5.33], [1.91, 7.0, 2.38], [9.29, 10.43, 0.43], [5.34, 8.86, 5.01], [1.1, 0.45, 8.38], [10.79, 5.79, 0.53], [5.76, 5.14, 5.77], [8.91, 0.01, 3.14], [10.73, 2.1, 10.36], [10.06, 7.03, 5.39], [7.6, 5.38, 2.79], [6.76, 10.69, 1.18], [10.81, 1.58, 4.62], [9.35, 10.69, 8.86], [1.85, 8.17, 5.76], [5.72, 3.02, 9.14], [6.63, 5.22, 9.11], [6.96, 1.98, 3.0], [0.87, 3.08, 7.79], [0.17, 9.01, 3.56], [1.83, 6.73, 10.32], [8.49, 3.39, 8.59], [9.96, 7.89, 7.94], [3.53, 9.36, 0.28], [8.02, 3.54, 4.73], [5.11, 4.02, 3.33], [10.17, 5.94, 3.1], [2.47, 0.08, 5.88], [2.03, 1.84, 2.85], [7.49, 1.83, 10.73], [4.82, 1.42, 4.56], [8.92, 7.03, 10.18], [5.18, 6.68, 3.26], [8.95, 8.14, 1.9], [4.15, 7.18, 6.33], [1.26, 6.91, 7.89], [0.74, 10.26, 1.3], [4.89, 10.25, 7.44], [8.71, 5.36, 6.72], [2.88, 9.04, 8.06], [6.69, 9.03, 9.76], [10.49, 4.13, 5.4], [1.38, 4.32, 2.13]], "Ta": [[0.01, 6.83, 9.57], [6.79, 7.13, 9.67], [2.15, 5.77, 1.04], [7.35, 3.63, 10.06], [5.68, 7.03, 4.97], [1.82, 2.39, 9.39], [3.06, 1.06, 4.23], [6.12, 1.5, 1.4], [8.65, 7.56, 6.66], [5.7, 5.2, 2.0], [9.92, 9.69, 2.2], [8.69, 0.26, 6.96], [9.87, 3.95, 7.36], [2.48, 6.26, 6.63]]}}, "density": {"method": "The volume that VASP's r²SCAN+rVV10 gave after the learned potential's quench.", "known_error": "It was 4% from the measured density (root mean square) in 45 oxide glasses and dense films.", "g_per_cm3": 8.37}, "thermal_conductivity": {"method": "Calculated by the harmonic theory of Allen and Feldman, in r²SCAN+rVV10 without spin, by our plane-wave PAW DFT code. That relaxed the cell's atoms again at its volume, to 0.003 eV/Å, and found its force constants by perturbation theory, at 500 eV and Γ. They were interpolated to 4×4×4 wavevectors, with the long-ranged forces of the Born charges. A mode's diffusivity sums its couplings to the others by the heat flux, and we gave that sum's delta function a Gaussian's standard deviation of 1.1 meV, which is four spacings of the lower half of the modes. The modes have Bose–Einstein statistics, and the structure is frozen at every temperature. Anharmonicity, the long free paths of sound waves, any electrons' heat and a film's interfaces are left out.", "known_error": "It usually reads low, and it failed its check on films. For about 55 bulk oxide glasses at room temperature, it gave a median 0.8 of the measured value, and 0.65 to 1.1 for eight in ten. About a quarter of those were measured as diffusivities, which we multiplied by our own heat capacities. For 19 oxide and nitride films the median was 0.8 too, but that range was 0.5 to 1.6, and it predicted the changes between one laboratory's films no better than assuming none. In–Zn and In–Ga–Zn oxides read 0.45 to 0.75, and no oxide of Hf or Zr could be checked. Other temperatures are nearly unchecked, and the cold values can be much lower still, as Si₃N₄'s was at 100 K.", "at_300_k_w_per_m_k": 0.729, "along_x_y_and_z_at_300_k_w_per_m_k": [0.688, 0.724, 0.773], "by_temperature_w_per_m_k": {"100 K": 0.367, "150 K": 0.501, "200 K": 0.601, "250 K": 0.675, "300 K": 0.729, "400 K": 0.798, "500 K": 0.838, "600 K": 0.862}}, "dielectric_response": {"method": "Perturbation theory in r²SCAN+rVV10 by our DFT code, on a shifted 2×2×2 mesh, with the ions' part from the harmonic modes at Γ. One soft mode can dominate that part in a cell.", "known_error": "These weren't themselves checked against measurements. In 356 oxide cells both constants were a median 2% above those of a method in VASP, whose static constant erred by about 25% against measured oxides. That one was 1.6 to 1.8 times too high for five of nine films with much La or Zr, and only 0.4 to 0.6 of the four highest measured constants, those of Nb₂O₅, SrTa₂O₆, LaLuO₃ and a bismuth borate.", "electronic_dielectric_constant": 4.27, "static_dielectric_constant": 18.3, "mean_born_charges_e": {"Hf": 5.12, "O": -2.5, "Ta": 6.1}}, "run_times": ["r²SCAN+rVV10 relaxation, perturbation theory with a field and Allen–Feldman sums in our DFT code (97 atoms): 657 s on 16 vCPUs (AMD EPYC)."]}